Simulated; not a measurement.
{"formula": "CsKHgO2", "space_group": "I4mm", "property": "relaxed structure and formation energy", "method": {"name": "r²SCAN", "program": "our DFT code", "known_error": "On oxides and halides in our tests, it missed measured formation enthalpies by 0.07 eV per atom and volumes by 1% on average. Its competing phases and elements may have used any of our builds. Put on one zero, their energies agreed within 0.13 meV per atom in nine of ten, but about one magnetic run in fifty ended in another state."}, "notes": ["A learned potential took the relaxation's first steps, and DFT finished it. No distortion of lower symmetry was looked for, except any that an order of spins or orbitals brings, so the crystal may be unstable against one.", "The values with spin–orbit coupling rest on a further run, with no atom moved. All the others leave it out. In our tests on six compounds, our DFT code and VASP differed by 0.01 eV per atom on average in the coupling's effect on the formation energy.", "The hull is built from a list of measured and predicted phases of these elements, in the same method. Most of those were relaxed by a learned potential and then loosely by DFT, which in a few left the potential's cell as it was.", "A label such as O1 counts that element's sites, in the structure's order.", "The formation energy is relative to bcc Cs, bcc K, solid Hg and O₂ molecules.", "Our list of phases has no other structure of this formula, so none was compared.", "The gap in r²SCAN is typically 20 to 30% too narrow, by our tests."], "values": {"formation_energy_eV_per_atom": -1.135, "energy_above_hull_meV_per_atom": 41, "cohesive_energy_eV_per_atom": 2.67, "band_gap_eV": 2.48, "gap_is_direct": false, "least_direct_gap_eV": 2.58, "density_g_per_cm3": 5.3, "volume_Å3_per_atom": 25.34, "magnetic_order": "none", "formation_energy_with_spin_orbit_eV_per_atom": -1.15, "band_gap_with_spin_orbit_eV": 2.44, "least_direct_gap_with_spin_orbit_eV": 2.54, "dimensions_of_bonding": 3, "is_polar": true, "nearest_neighbours_Å": {"Hg–O": 1.97, "K–O": 2.79, "Cs–O": 2.8}, "neighbours": {"Cs": "5 O (1 at 2.80 and 4 at 3.00 Å) [CsO₅ square pyramid]", "K": "5 O (1 at 2.79 and 4 at 3.01 Å) [KO₅ square pyramid]", "Hg": "2 O at 1.97 Å (180° apart)", "O1": "1 Hg at 1.97 Å, 1 K at 2.79 Å and 4 Cs at 3.00 Å", "O2": "1 Hg at 1.97 Å, 1 Cs at 2.80 Å and 4 K at 3.01 Å"}, "shortest_distances_of_other_pairs_Å": {"Cs–K": 3.79, "Cs–Hg": 3.82, "K–Hg": 3.83}, "lowest_mixture_of_other_formulas": [{"formula": "Cs2HgO2", "space_group": "I4/mmm", "share_of_atoms": 0.5, "formation_energy_eV_per_atom": -1.155, "structure_is_from": "the Materials Project"}, {"formula": "K2HgO2", "space_group": "I4/mmm", "share_of_atoms": 0.5, "formation_energy_eV_per_atom": -1.197, "structure_is_from": "the Materials Project"}], "energy_above_that_mixture_meV_per_atom": 41}, "structure": {"cell": {"a": 4.205, "c": 14.334}, "sites": [["Cs", "2a", 0, 0, 0], ["K", "2a", 0, 0, 0.3355], ["Hg", "2a", 0, 0, 0.6671], ["O", "2a", 0, 0, 0.5299], ["O", "2a", 0, 0, 0.8044]], "relaxed_in": "r²SCAN", "before_relaxation": {"source": "a calculated one from the Open Quantum Materials Database", "space_group": "I4mm", "cell": {"a": 4.154, "c": 14.431}, "sites": [["Cs", "2a", 0, 0, 0], ["K", "2a", 0, 0, 0.3345], ["Hg", "2a", 0, 0, 0.6677], ["O", "2a", 0, 0, 0.5292], ["O", "2a", 0, 0, 0.8062]]}}, "notes_on_the_results": {"notes": ["No moments survive from a start with parallel spins.", "The band gap is indirect, from the zone-boundary point k = (0.5, 0.5, 0) to a point near k = (0.45, 0, 0). The least direct gap lies at Γ. Here k is in the reciprocal axes of the conventional cell."]}, "run_times": {"relaxation_and_ground_state": ["The learned potential PET-MAD, first guess at the structure, which DFT may not use (5 atoms): 8 s on 4 vCPUs (AMD EPYC).", "Our DFT code, r²SCAN single point, 3 runs (5 atoms): from 5 s (75 k-points) to 12 s (400 k-points) on 4 vCPUs (Intel Xeon), summing to 26 s.", "Our DFT code, r²SCAN relaxation (5 atoms, 64 k-points, 6 steps): 11 s on 4 vCPUs (Intel Xeon).", "Our DFT code, r²SCAN single point with band energies, 3 runs (5 atoms, 64 k-points): from 7 s (bands at 14 k-points) to 11 s (bands at 54 k-points) on 4 vCPUs (Intel Xeon), summing to 26 s.", "Our DFT code, r²SCAN+SOC single point with band energies (5 atoms, 75 k-points, bands at 9 k-points): 9 s on 4 vCPUs (Intel Xeon).", "Together these used 5.3 vCPU-minutes."]}}